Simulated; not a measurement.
{"material": "amorphous Sr₀.₉Hf₀.₁O₁.₁ on monolayer WS₂", "family": "amorphous insulators on monolayer channels", "design": {"channel": "WS2", "host": "Sr", "guest": "Hf", "share": 0.1, "nitrogen": 0}, "what": "one periodic stack of partly crystallised Sr₀.₉Hf₀.₁O₁.₁ and monolayer WS₂, with two interfaces", "formula": "Hf5Sr47W12H8O61S24", "method": "A stack is periodic, with one perfect trigonal prismatic sheet of 12 formula units between the two faces of a film of the insulator. The film was melted and quenched alone by the learned potential PET-MAD, with every mass set to 25 u, and four hydrogens on each face, which extra anions balance (two H₂O in an oxide). Restraints kept it within 21 Å, the anions apart, and each hydrogen on an anion near its face. That potential, with D3's dispersion, laid the sheet on the film and set the stack's height. Then r²SCAN+rVV10 relaxed its atoms for up to about eight steps at Γ, and r²SCAN at one other k-point lined up the sheet and the film's middle by the potentials at their atoms. The insulator's edges are medians over 6 cells of the glass alone, which PET-MAD quenched and r²SCAN relaxed. They are from PBE0 with 1/ε∞ of exact exchange, in one snapshot of PET-MAD's zero-point and 300 K vibrations. The sheet is cut from the 2H crystal, as r²SCAN+rVV10 relaxes that. Its edges are the free sheet's in HSE06, each moved as spin–orbit coupling moves r²SCAN's. The code is our DFT code, but for the crystal, the spin–orbit shifts and the glass's ε∞, which are VASP's.", "check_against_measurements": {"summary": "This method failed its check, against 20 barriers for holes by photoemission on MoS₂ and WS₂ of one or more layers. A change of insulator was 1.31 eV off (root mean square), where 0.5 was allowed and predicting no change gives 1.28. The values were 1.0 eV off, and the worst, one each of TiO₂ and ZnO, 2.5 eV. Three changes of channel on silica were 0.95 eV off, against 0.57. Six conduction edges by internal photoemission were from 0.4 eV too low to 1.4 eV too high. These figures are from before hydrogen was tethered to the anions in the melt. The channel's gap, which the barrier for electrons subtracts, is unchecked, as are the density, the permittivity and the bonds.", "properties": {}}, "caveats": ["The barriers rest on the dipoles of the film's faces, which the potential and the assumed amount of hydrogen set, and the standard errors leave that out. The potential feels no long-range field, and nothing keeps a film unpolarised. So a stack's barriers are for the film's middle, between faces whose own can differ by 2 eV. An insulator that is grown on a sheet may meet it quite differently, and its screening of the sheet's gap isn't included.", "A stack has a gap if r²SCAN gives it over 0.3 eV at its one k-point. The others are averaged in, and the mean is unsound if they are the majority.", "By our own rule, a cell is partly crystallised if its cations' strongest Bragg peak is over half a perfect crystal's. Glassy ones have 0.15 to 0.4 of it, and some lie between.", "The hybrid's gaps of these glasses can miss those of real films by about 2 eV either way. Silica's is 9.9 eV against a measured 8.9 (Afanas'ev and Stesmans, 2000).", "The quick quench leaves defects in some films, such as molecules of water, or silicon with under four anions."], "this_stack": {"electron_barrier_ev": null, "hole_barrier_ev": null, "r2scan_gap_at_one_k_point_ev": 0.142}, "mean_of_all_stacks": {"electron_barrier_ev": null, "hole_barrier_ev": null, "percent_with_a_gap": 25.0}, "partly_crystallised": true, "strongest_bragg_peak_of_the_cations": 0.65, "closest_pair_across_without_hydrogen": {"atoms": "S–O", "angstrom": 3.08}, "hydrogens_on_no_anion": 0, "oxygens_with_two_or_more_hydrogens": 0, "quench_ps": 14.4, "structure_from_learned_potential": {"lattice_angstrom": [[10.97, 0.0, 0.0], [-5.485, 9.5, 0.0], [0.0, 0.0, 27.069]], "sites_fractional": [["W", 0.1528, 0.6468, 0.0591], ["S", 0.8185, 0.3133, 0.0016], ["S", 0.8194, 0.3147, 0.1174], ["W", 0.3196, 0.9806, 0.0596], ["S", 0.9847, 0.6463, 0.0035], ["S", 0.9846, 0.6479, 0.1159], ["W", 0.1525, 0.1469, 0.0594], ["S", 0.8195, 0.8139, 0.0011], ["S", 0.8175, 0.8136, 0.1166], ["W", 0.3185, 0.4801, 0.0586], ["S", 0.9861, 0.1473, 0.0013], ["S", 0.9849, 0.1465, 0.1164], ["W", 0.4847, 0.8128, 0.0584], ["S", 0.1508, 0.4802, 0.0013], ["S", 0.1529, 0.4806, 0.1166], ["W", 0.4856, 0.3143, 0.0593], ["S", 0.1531, 0.9798, 0.0026], ["S", 0.1529, 0.9808, 0.1175], ["W", 0.6516, 0.6465, 0.0587], ["S", 0.318, 0.3124, 0.0012], ["S", 0.3186, 0.3143, 0.1168], ["W", 0.8186, 0.9801, 0.0588], ["S", 0.4848, 0.6464, 0.0007], ["S", 0.4849, 0.6469, 0.1164], ["W", 0.6524, 0.1481, 0.0598], ["S", 0.3175, 0.814, 0.0009], ["S", 0.3194, 0.8129, 0.1157], ["W", 0.8162, 0.4787, 0.0594], ["S", 0.4859, 0.1475, 0.0021], ["S", 0.4855, 0.1478, 0.1175], ["W", 0.9854, 0.8153, 0.0596], ["S", 0.652, 0.4798, 0.0011], ["S", 0.6512, 0.4809, 0.117], ["W", 0.9849, 0.3139, 0.0591], ["S", 0.652, 0.9813, 0.002], ["S", 0.6511, 0.9796, 0.1167], ["Sr", 0.7652, 0.923, 0.2279], ["O", 0.9882, 0.0897, 0.2591], ["O", 0.6368, 0.9406, 0.2965], ["Sr", 0.7957, 0.6904, 0.6379], ["Sr", 0.8663, 0.6187, 0.4012], ["O", 0.7066, 0.7608, 0.5014], ["O", 0.622, 0.853, 0.8643], ["O", 0.8102, 0.3792, 0.3737], ["O", 0.3868, 0.3856, 0.5028], ["O", 0.2385, 0.2734, 0.6438], ["O", 0.98, 0.8248, 0.5697], ["Sr", 0.4766, 0.9505, 0.4692], ["O", 0.0965, 0.4203, 0.4525], ["Sr", 0.9258, 0.9031, 0.3297], ["Sr", 0.3774, 0.3838, 0.7527], ["O", 0.8632, 0.2414, 0.7146], ["Sr", 0.4694, 0.3197, 0.645], ["Sr", 0.1635, 0.2983, 0.5582], ["Sr", 0.5752, 0.5584, 0.2982], ["O", 0.911, 0.5595, 0.6551], ["O", 0.0407, 0.6002, 0.8072], ["Sr", 0.4488, 0.9937, 0.589], ["O", 0.8072, 0.7383, 0.2584], ["Sr", 0.4775, 0.6595, 0.5452], ["Sr", 0.0871, 0.3526, 0.6778], ["Sr", 0.1979, 0.8715, 0.8407], ["Sr", 0.8486, 0.9607, 0.5615], ["Sr", 0.0686, 0.8208, 0.2475], ["O", 0.3576, 0.8359, 0.7819], ["O", 0.607, 0.1717, 0.6443], ["Sr", 0.2126, 0.2456, 0.3107], ["Sr", 0.7364, 0.363, 0.7062], ["Sr", 0.8916, 0.2832, 0.7994], ["O", 0.4014, 0.3598, 0.838], ["O", 0.573, 0.8446, 0.6071], ["Sr", 0.1832, 0.2596, 0.4369], ["O", 0.5811, 0.5549, 0.6859], ["Sr", 0.1552, 0.9439, 0.499], ["O", 0.0105, 0.1344, 0.3738], ["O", 0.1409, 0.0344, 0.8871], ["Sr", 0.5293, 0.2652, 0.3866], ["Sr", 0.9536, 0.0399, 0.754], ["O", 0.0219, 0.7007, 0.3303], ["Sr", 0.4645, 0.0191, 0.2888], ["O", 0.6672, 0.8933, 0.7375], ["Sr", 0.8221, 0.6255, 0.5206], ["Sr", 0.7553, 0.0452, 0.6615], ["O", 0.787, 0.3595, 0.8705], ["O", 0.0265, 0.8763, 0.4114], ["O", 0.259, 0.9001, 0.6581], ["O", 0.0345, 0.0887, 0.5009], ["O", 0.6302, 0.0873, 0.802], ["Hf", 0.1744, 0.6069, 0.4924], ["O", 0.4691, 0.2356, 0.7343], ["O", 0.7877, 0.2278, 0.2404], ["Sr", 0.5475, 0.8268, 0.3712], ["Hf", 0.8621, 0.5518, 0.8446], ["O", 0.9091, 0.9314, 0.6675], ["Sr", 0.5219, 0.5617, 0.4386], ["O", 0.3478, 0.4777, 0.2643], ["Sr", 0.8822, 0.8805, 0.874], ["O", 0.481, 0.6502, 0.7857], ["Hf", 0.5149, 0.3072, 0.5215], ["O", 0.3161, 0.874, 0.2268], ["Sr", 0.0385, 0.3097, 0.2219], ["Sr", 0.0783, 0.7114, 0.7247], ["Sr", 0.8058, 0.3323, 0.5863], ["O", 0.981, 0.8504, 0.7869], ["O", 0.7341, 0.6329, 0.8558], ["O", 0.0519, 0.4077, 0.3002], ["O", 0.9669, 0.5195, 0.5215], ["O", 0.6903, 0.0413, 0.4171], ["Sr", 0.1344, 0.5374, 0.3745], ["O", 0.5713, 0.3115, 0.2924], ["O", 0.3204, 0.7938, 0.3427], ["O", 0.6467, 0.4228, 0.4603], ["Sr", 0.1355, 0.6755, 0.6073], ["Sr", 0.2658, 0.6375, 0.2642], ["O", 0.6342, 0.4445, 0.5725], ["O", 0.7578, 0.4799, 0.7802], ["Sr", 0.4516, 0.0259, 0.7168], ["O", 0.043, 0.5774, 0.2213], ["Sr", 0.5013, 0.5886, 0.8749], ["O", 0.1235, 0.7006, 0.4325], ["Hf", 0.5562, 0.8765, 0.7984], ["O", 0.2269, 0.544, 0.5576], ["Sr", 0.8425, 0.1747, 0.3335], ["O", 0.9082, 0.1064, 0.8465], ["O", 0.2414, 0.5105, 0.8799], ["O", 0.3916, 0.3763, 0.3772], ["Sr", 0.1371, 0.0172, 0.6303], ["O", 0.0042, 0.7198, 0.8938], ["O", 0.6975, 0.7128, 0.3745], ["O", 0.2164, 0.9971, 0.3165], ["Sr", 0.5468, 0.26, 0.8258], ["O", 0.3839, 0.6848, 0.4605], ["O", 0.4401, 0.0432, 0.8834], ["Sr", 0.7157, 0.6764, 0.7654], ["O", 0.1316, 0.3065, 0.7698], ["Hf", 0.1913, 0.8691, 0.3755], ["O", 0.2169, 0.5973, 0.6955], ["Sr", 0.1624, 0.2578, 0.8627], ["Sr", 0.4698, 0.6992, 0.6849], ["O", 0.6117, 0.1818, 0.5178], ["O", 0.3496, 0.1445, 0.5581], ["Sr", 0.2329, 0.5684, 0.7894], ["O", 0.9225, 0.2001, 0.5955], ["O", 0.3478, 0.0265, 0.4188], ["Sr", 0.6984, 0.0964, 0.891], ["Sr", 0.8599, 0.4641, 0.2863], ["Sr", 0.8265, 0.2988, 0.458], ["Sr", 0.8555, 0.9509, 0.4389], ["O", 0.2717, 0.8124, 0.5288], ["H", 0.3353, 0.8787, 0.192], ["H", 0.5278, 0.3008, 0.2605], ["H", 0.7302, 0.2197, 0.2124], ["H", 0.0319, 0.5888, 0.1867], ["H", 0.0017, 0.7015, 0.9285], ["H", 0.1956, 0.543, 0.9021], ["H", 0.1815, 0.036, 0.9186], ["H", 0.4083, 0.06, 0.9144]]}, "structure_after_r2scan": {"lattice_angstrom": [[10.97, 0.0, 0.0], [-5.485, 9.5, 0.0], [0.0, 0.0, 27.069]], "sites_fractional": [["W", 0.0695, 0.5944, 0.0569], ["S", 0.7362, 0.2609, 0.9995], ["S", 0.7367, 0.2611, 0.1154], ["W", 0.2363, 0.927, 0.0578], ["S", 0.9008, 0.593, 0.9999], ["S", 0.9016, 0.5927, 0.1151], ["W", 0.0703, 0.094, 0.0579], ["S", 0.7371, 0.7612, 0.9998], ["S", 0.7365, 0.7613, 0.1161], ["W", 0.2373, 0.4282, 0.0572], ["S", 0.9039, 0.0938, 0.9995], ["S", 0.9039, 0.0953, 0.1156], ["W", 0.4039, 0.7606, 0.0571], ["S", 0.07, 0.4277, 0.999], ["S", 0.0701, 0.4283, 0.1148], ["W", 0.4032, 0.2621, 0.058], ["S", 0.069, 0.9265, 0.0003], ["S", 0.0705, 0.9273, 0.1164], ["W", 0.5699, 0.5944, 0.058], ["S", 0.2365, 0.2608, 0.9996], ["S", 0.2364, 0.2619, 0.1159], ["W", 0.7369, 0.9277, 0.0577], ["S", 0.4044, 0.5942, 0.9993], ["S", 0.4029, 0.5945, 0.1158], ["W", 0.5705, 0.0947, 0.0578], ["S", 0.2373, 0.7614, 0.9991], ["S", 0.2366, 0.7595, 0.1146], ["W", 0.735, 0.4267, 0.0575], ["S", 0.4029, 0.0951, 0.0006], ["S", 0.4036, 0.0948, 0.1157], ["W", 0.903, 0.7607, 0.0582], ["S", 0.569, 0.4278, 0.9995], ["S", 0.5699, 0.428, 0.1161], ["W", 0.9031, 0.261, 0.0573], ["S", 0.5709, 0.9283, 0.9996], ["S", 0.5699, 0.9274, 0.1157], ["Sr", 0.7879, 0.9462, 0.2288], ["O", 0.0289, 0.0846, 0.2538], ["O", 0.6664, 0.9685, 0.2976], ["Sr", 0.8275, 0.7096, 0.6406], ["Sr", 0.8849, 0.6355, 0.4], ["O", 0.7351, 0.7841, 0.5012], ["O", 0.6453, 0.8633, 0.8658], ["O", 0.8437, 0.403, 0.3729], ["O", 0.4098, 0.3975, 0.5008], ["O", 0.2676, 0.2915, 0.6462], ["O", 0.0099, 0.8404, 0.571], ["Sr", 0.5026, 0.972, 0.4691], ["O", 0.1213, 0.4391, 0.4512], ["Sr", 0.9311, 0.9073, 0.3303], ["Sr", 0.3998, 0.3967, 0.7528], ["O", 0.8861, 0.257, 0.717], ["Sr", 0.4992, 0.3368, 0.6454], ["Sr", 0.1928, 0.3179, 0.5593], ["Sr", 0.582, 0.5659, 0.2968], ["O", 0.943, 0.576, 0.6566], ["O", 0.0638, 0.6118, 0.8095], ["Sr", 0.4772, 0.0119, 0.5898], ["O", 0.8109, 0.7524, 0.2573], ["Sr", 0.5057, 0.6838, 0.5449], ["Sr", 0.1102, 0.3642, 0.6787], ["Sr", 0.2151, 0.8804, 0.8408], ["Sr", 0.8789, 0.9793, 0.5636], ["Sr", 0.0916, 0.8601, 0.2472], ["O", 0.3799, 0.846, 0.7827], ["O", 0.6339, 0.1914, 0.646], ["Sr", 0.237, 0.2401, 0.3132], ["Sr", 0.7631, 0.3838, 0.7089], ["Sr", 0.9148, 0.2959, 0.8017], ["O", 0.4246, 0.3715, 0.8396], ["O", 0.6018, 0.8627, 0.6085], ["Sr", 0.2074, 0.2789, 0.4364], ["O", 0.616, 0.569, 0.6898], ["Sr", 0.1813, 0.9638, 0.4983], ["O", 0.0336, 0.1506, 0.3709], ["O", 0.1596, 0.0403, 0.8947], ["Sr", 0.5565, 0.2819, 0.3867], ["Sr", 0.9741, 0.0518, 0.7533], ["O", 0.0392, 0.7243, 0.3281], ["Sr", 0.4794, 0.0317, 0.2892], ["O", 0.6919, 0.9062, 0.7391], ["Sr", 0.8466, 0.645, 0.52], ["Sr", 0.7799, 0.0629, 0.6625], ["O", 0.8111, 0.3675, 0.8754], ["O", 0.0469, 0.8942, 0.4104], ["O", 0.2856, 0.9106, 0.6588], ["O", 0.0602, 0.1083, 0.5011], ["O", 0.6528, 0.096, 0.8043], ["Hf", 0.2029, 0.6266, 0.4904], ["O", 0.4947, 0.2507, 0.7363], ["O", 0.837, 0.2471, 0.2331], ["Sr", 0.5662, 0.8446, 0.3714], ["Hf", 0.8874, 0.5596, 0.8497], ["O", 0.9389, 0.9549, 0.667], ["Sr", 0.5443, 0.5777, 0.4382], ["O", 0.3493, 0.4786, 0.2569], ["Sr", 0.9051, 0.8995, 0.8747], ["O", 0.5073, 0.6615, 0.7887], ["Hf", 0.5407, 0.3254, 0.522], ["O", 0.3414, 0.8979, 0.2235], ["Sr", 0.09, 0.3169, 0.2251], ["Sr", 0.126, 0.7212, 0.7223], ["Sr", 0.8326, 0.3514, 0.5878], ["O", 0.9963, 0.8703, 0.7945], ["O", 0.7652, 0.6447, 0.8658], ["O", 0.0714, 0.4286, 0.296], ["O", 0.9964, 0.5435, 0.5218], ["O", 0.7153, 0.0658, 0.4158], ["Sr", 0.1425, 0.549, 0.3728], ["O", 0.5981, 0.3257, 0.291], ["O", 0.3376, 0.8058, 0.3403], ["O", 0.6736, 0.4403, 0.4601], ["Sr", 0.1527, 0.6967, 0.6006], ["Sr", 0.2737, 0.6534, 0.2621], ["O", 0.6603, 0.464, 0.5724], ["O", 0.7765, 0.4863, 0.7868], ["Sr", 0.4813, 0.0426, 0.7182], ["O", 0.064, 0.6272, 0.2178], ["Sr", 0.5263, 0.5993, 0.8767], ["O", 0.1462, 0.7181, 0.4308], ["Hf", 0.5773, 0.8841, 0.7994], ["O", 0.2541, 0.5636, 0.5554], ["Sr", 0.8624, 0.1969, 0.3359], ["O", 0.9306, 0.1242, 0.8525], ["O", 0.2629, 0.5139, 0.8856], ["O", 0.4204, 0.3954, 0.3741], ["Sr", 0.169, 0.0365, 0.6314], ["O", 0.0465, 0.7153, 0.8998], ["O", 0.7126, 0.7275, 0.373], ["O", 0.2502, 0.019, 0.3164], ["Sr", 0.5696, 0.2705, 0.827], ["O", 0.4115, 0.7054, 0.4593], ["O", 0.4573, 0.0541, 0.8846], ["Sr", 0.7417, 0.6857, 0.7702], ["O", 0.1519, 0.3134, 0.7733], ["Hf", 0.2106, 0.8839, 0.3751], ["O", 0.2511, 0.602, 0.7022], ["Sr", 0.1844, 0.2651, 0.8627], ["Sr", 0.4997, 0.7114, 0.6861], ["O", 0.6372, 0.2008, 0.5187], ["O", 0.379, 0.1663, 0.561], ["Sr", 0.2575, 0.5771, 0.794], ["O", 0.9514, 0.22, 0.5977], ["O", 0.3692, 0.0413, 0.4178], ["Sr", 0.7163, 0.1042, 0.8916], ["Sr", 0.8851, 0.4835, 0.282], ["Sr", 0.8515, 0.3233, 0.4591], ["Sr", 0.88, 0.9735, 0.4397], ["O", 0.2995, 0.8331, 0.5271], ["H", 0.3456, 0.888, 0.1884], ["H", 0.5536, 0.3121, 0.2591], ["H", 0.7612, 0.2226, 0.2102], ["H", 0.024, 0.5982, 0.1853], ["H", 0.0147, 0.7434, 0.9283], ["H", 0.2051, 0.5476, 0.9003], ["H", 0.2434, 0.0752, 0.9144], ["H", 0.4265, 0.0717, 0.9157]]}, "definitions": "The barrier for holes is the channel's valence edge less the insulator's, and that for electrons is the insulator's conduction edge less the channel's. By our own rule, the glass's valence edge passes over one filled level for every 20 anions, which in oxides usually puts it 0.2 to 0.7 eV under the highest, and with nitrogen can put it further. Its conduction edge passes over up to as many empty levels that are spread over fewer than ten atoms.", "notes_on_the_results": {"why_null": "Most of this design's stacks have no gap, so charge can cross their interfaces and pin the line-up. The mean barriers are left null, as are those of each stack with no gap."}, "run_times": ["r²SCAN and HSE06 on the channel in our DFT code, 2 runs (3 to 12 atoms): 22 to 28 s each on 16 vCPUs (AMD EPYC, Intel Xeon).", "melt, quench and vibrations of the glass with PET-MAD, 6 runs (101 atoms): 1,676 to 2,300 s each on 4 vCPUs (AMD EPYC).", "r²SCAN relaxation of the glass in our DFT code, 6 runs (101 atoms): 177 to 841 s each on 16 vCPUs (AMD EPYC, Intel Xeon).", "levels of the glass in our DFT code, once with HSE06 and twice with dielectric-dependent PBE0, 6 runs (101 atoms): 343 to 784 s each on 16 vCPUs (AMD EPYC).", "melt and quench of the film with PET-MAD, 16 runs (121 atoms): 1,746 to 2,391 s each on 4 vCPUs (AMD EPYC).", "relaxation of the sheet on the film with PET-MAD and D3, 16 runs (157 atoms): 181 to 822 s each on 4 vCPUs (AMD EPYC, Intel Xeon).", "r²SCAN+rVV10 relaxation of the stack in our DFT code, 16 runs (157 atoms): 100 to 412 s each on 16 vCPUs (AMD EPYC, Intel Xeon)."]}